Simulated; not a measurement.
{"formula": "AuInSe2", "space_group": "I-42m", "property": "Bader charges", "method": {"name": "r²SCAN+rVV10, with Bader's analysis of the density", "program": "our DFT code", "known_error": "In our tests on over 100 crystals, our DFT code's and VASP's mean charges of an element differed by 0.01 e in the median, and by about 0.3 e at most, in perchlorates, where our DFT code's match a calculation with all the electrons."}, "notes": ["A Bader charge is not an oxidation state: in a salt it's usually smaller, and in an alloy it also counts how the atoms share the space.", "Our own script averages the atoms' charges, and gives any maximum of the density on a bond between two like atoms of a non-metal or metalloid to those atoms.", "The values leave out spin–orbit coupling.", "The remaining notes are on the crystal's structure and ground state.", "The gap in r²SCAN+rVV10 is typically 20 to 30% too narrow, by our tests.", "With spin–orbit coupling a gap in r²SCAN+rVV10 is usually too narrow, so it needn't be nearer the real one than the gap without."], "structure": {"cell": {"a": 5.805, "c": 13.158}, "sites": [["Au", "4e", 0, 0, 0.1083], ["In", "4d", 0, 0.5, 0.25], ["Se", "8i", 0.2061, 0.2061, 0.3745]], "relaxed_in": "r²SCAN+rVV10", "starting_structure": "a calculated one from the Open Quantum Materials Database"}, "values": {"mean_charges_e": {"Au": -0.09, "In": 1.13, "Se": -0.52}, "mean_basin_volumes_Å3": {"Au": 27.9, "In": 19.2, "Se": 31.9}}, "ground_state": {"method": "r²SCAN+rVV10", "program": "our DFT code", "energy_above_hull_meV_per_atom": 16, "magnetic_order": "none"}, "run_times": {"this_property": ["Our DFT code, r²SCAN+rVV10 single point with Bader charges (8 atoms, 200 k-points): 24 s on 4 vCPUs (AMD EPYC)."]}}